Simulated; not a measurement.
{"formula": "GeSb2Se4", "space_group": "R3m", "property": "refractive index and optical absorption", "method": {"name": "r²SCAN with spin–orbit coupling, by independent particles, with the shift that would give HSE06's gap without the coupling, and without excitons, local fields or phonons", "program": "dft"}, "notes": ["Optical spectrum by independent particles, in the DFT code with r²SCAN and spin–orbit coupling, on the structure that r²SCAN+rVV10 relaxed, without excitons, local fields or phonons. Each transition is smeared by 0.1 eV, which limits how well an onset is placed.", "The remaining notes are on the crystal's structure and ground state.", "With spin–orbit coupling a gap in r²SCAN+rVV10 is usually too narrow, so it needn't be nearer the real one than the gap without."], "caution": "Some of these results are doubtful; see the notes after them.", "values": {"refractive_index_at_589_nm": null, "onset_of_direct_absorption_at_1_per_μm_eV": null}, "structure": {"cell": {"a": 3.984, "c": 39.619}, "sites": [["Ge", "3a", 0, 0, 0], ["Sb", "3a", 0, 0, 0.1416], ["Sb", "3a", 0, 0, 0.5708], ["Se", "3a", 0, 0, 0.2777], ["Se", "3a", 0, 0, 0.4358], ["Se", "3a", 0, 0, 0.6987], ["Se", "3a", 0, 0, 0.8572]], "relaxed_in": "r²SCAN+rVV10", "starting_structure": "a calculated one, made by putting other elements into a structure from the Materials Project or the Crystallography Open Database and relaxing it with the learned potential PET-OMat"}, "ground_state": {"method": "r²SCAN+rVV10", "program": "dft", "energy_above_hull_meV_per_atom": 45, "magnetic_order": "none"}, "notes_on_the_results": {"notes": ["Since the unshifted direct gap with the coupling is so narrow, none of the figures in these notes is given as a value.", "Every transition is moved up by 0.05 eV, which without the coupling would make the least direct gap 0.33 eV, as in HSE06. The coupling narrows r²SCAN's least direct gap by 0.24 eV, to 0.04 eV, which the shift makes 0.09 eV. It narrows r²SCAN's band gap by 0.23 eV, and the same change turns the 0.32 eV in HSE06 into 0.09 eV.", "Averaged over polarisations, absorption reaches 1 per μm (10⁴ cm⁻¹) at 0.09 eV, which is at the band gap of 0.09 eV, and 10 per μm at 0.85 eV. At 589 nm (2.10 eV) it is 73 per μm.", "The polarisations' onsets lie close together: their spread, from where one reaches 1 per μm to where all do, is 0.01 eV.", "Up to 7 eV, the mean ε₂ has a peak of 36 at 2.2 eV.", "With the ions held, the mean permittivity is 67.48 in the static limit, for a long-wave index of 8.21 and a birefringence of 2.360. At 589 nm the mean refractive index is 5.31 (5.14 across c and 5.88 along c), with a birefringence of 0.740. That photon's energy lies above the direct gap, so the index there is the real part of a complex one, and can change fast with the wavelength. The mean index doesn't rise from 656 nm to 486, where it is 5.69 and 3.97, so it has no Abbe number.", "Sunlight (AM1.5G) offers 69.0 mA/cm² above the band gap of 0.09 eV, of which a film 500 nm thick on a mirror, with no reflection at its front, absorbs 68.6. With only the radiative loss of a perfect absorber with that gap, the film's efficiency would be 0.2%.", "Without the coupling, by the same functional and shift, absorption would reach 1 per μm at 0.33 eV, which is 0.01 eV above its band gap of 0.32 eV; at 589 nm the absorption would be 71 per μm and the index 5.37; the film's efficiency would be 5.9%.", "Local fields would lower the index and the absorption most for light polarised perpendicular to its layers. The shift exceeds the unshifted direct gap with the coupling, so the strength of the absorption near the edge is uncertain. The coupling could be strong enough here to have inverted the bands, which this crystal's symmetry wouldn't show. If it has, this isn't an ordinary insulator's spectrum. With the coupling the unshifted direct gap is under 0.15 eV. In this sum one k-point at so narrow a gap stands for its whole cell of the mesh, or is missed, so the absorption near the edge and the permittivity can be out several times over.", "The remaining notes are on the crystal's structure and ground state.", "Another structure of this formula, one from OQMD in space group R-3m, lies 15 meV per atom below the crystal.", "In r²SCAN+rVV10, a gap as narrow as this crystal's is often half the real one, or less."], "on_the_method": {"known_error": "Our tests don't cover a spectrum that fails its checks."}}, "run_times": {"this_property": ["r²SCAN single point, 2 runs (7 atoms): 4 s (64 k-points) and 10 s (256 k-points) on 4 vCPUs (AMD EPYC).", "r²SCAN single point with band energies, 6 runs (7 atoms, 128 k-points): from 9 s (bands at 15 k-points) to 20 s (bands at 89 k-points) on 4 vCPUs (AMD EPYC), summing to 74 s.", "HSE06 single point with band energies, 4 runs (7 atoms, 100 k-points): from 37 min (bands at 4 k-points) to 65 min (bands at 18 k-points) on 16 vCPUs, summing to 3.3 h.", "r²SCAN+SOC single point with band energies (7 atoms, 100 k-points, with a search for the band edges over many further k-points): 1.8 min on 16 vCPUs (AMD EPYC).", "r²SCAN+SOC ground state and band symmetries (7 atoms, 8×8×8 k-mesh): 52 s on 16 vCPUs (AMD EPYC).", "r²SCAN+SOC single point with independent-particle optics (7 atoms, 256 k-points, 6,912-point k-mesh for the optics, 68 empty bands): 25 min on 16 vCPUs (AMD EPYC).", "r²SCAN single point with independent-particle optics (7 atoms, 256 k-points, 6,912-point k-mesh for the optics, 34 empty bands): 1.9 min on 16 vCPUs (AMD EPYC).", "r²SCAN single point with independent-particle optics (7 atoms, 196 k-points, 34 empty bands): 4.2 min on 4 vCPUs (AMD EPYC).", "Together these used 61 vCPU-hours."]}}